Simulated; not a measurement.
{"formula": "CaMnIn4S8", "space_group": "R3m", "property": "magnetic ground state among collinear orders", "method": {"name": "r²SCAN", "program": "dft", "known_error": "On metals of V to Ni other than oxides and halides in our tests, it told rightly whether a magnet has a net moment or is an antiferromagnet in 82 of 96, made strong magnets' net moments 14% too large on average, and gave moments to 13 of 22 that have no magnetic order. Its competing phases and elements may have used one too. Put on one zero, their energies agreed within 0.13 meV per atom in nine of ten, but about one magnetic run in fifty ended in another state."}, "notes": ["The moments are spins alone, and a site's is that within a sphere whose radius is about 0.4 of its atom's shortest bond.", "r²SCAN can give a metal moments that are too large, or that the real one lacks, and can choose the wrong order."], "caution": "Some of these results are doubtful; see the notes after them.", "values": {"magnetic_order": "antiferromagnetic", "kind_of_order_is_decided_in_this_method": true, "net_moment_μB_per_formula_unit": 0.0, "site_moments_μB": {"Mn": [4.34, -4.34]}, "list_of_orders": [{"order": "the ground state's order (spins opposed in 2/3 of the Mn–Mn pairs at 7.73 Å)", "energy_meV_per_magnetic_atom": -7.4}, {"order": "spins opposed in all of the Mn–Mn pairs at 7.73 Å", "energy_meV_per_magnetic_atom": -6.3}, {"order": "spins opposed in 1/3 of the Mn–Mn pairs at 7.73 Å", "energy_meV_per_magnetic_atom": -5.1}, {"order": "parallel spins", "energy_meV_per_magnetic_atom": 0}]}, "structure": {"cell": {"a": 7.788, "c": 18.86}, "sites": [["Ca", "3a", 0, 0, 0], ["Mn", "3a", 0, 0, 0.376], ["In", "3a", 0, 0, 0.7606], ["In", "9b", 0.162, 0.838, 0.2148], ["S", "3a", 0, 0, 0.1398], ["S", "3a", 0, 0, 0.624], ["S", "9b", 0.1531, 0.8469, 0.4657], ["S", "9b", 0.1852, 0.8148, 0.9602]], "relaxed_in": "r²SCAN", "starting_structure": "a calculated one from the Alexandria database"}, "ground_state": {"method": "r²SCAN", "program": "dft", "energy_above_hull_meV_per_atom": 65}, "notes_on_the_results": {"notes": ["By their coarse meshes of k-points, the list's energies can be several meV off.", "Spins are opposed in 2/3 of the Mn–Mn pairs at 7.73 Å and in 2/3 at 7.79 Å. The spins form alternating (012) layers, 5.5 Å apart. With its spins parallel, the net moment is 5.00 μB per formula unit, which counts the spin outside the spheres too.", "This is the lowest state found from four collinear starts. The list's distances and energies, per Mn, are from rougher runs with fewer k-points, on the structure relaxed from parallel spins. With the full k-points, and relaxed only where that promised a gain, this state lies 7.4 meV per Mn below parallel spins. Relaxing this order promised next to no gain, so its structure is the one to which the parallel start relaxed.", "The ground state's bands, in r²SCAN, touch or overlap only slightly, and that functional can close a real gap."]}}